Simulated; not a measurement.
{"series": "Permittivity and gap: rutile TiO₂ with n times 2 Al for Ti and 1 O vacancy, in the lowest arrangement found, as a (001) film at 0% biaxial strain", "what_changes": "the share", "about": "These values are gathered from the members' own records, and the series may have further members that aren't given here. A pair of members is compared in the methods that have both. The methods disagree on it if two put it in opposite orders, each by more than any stated margin, and it's otherwise too close to tell if one is within that margin. Signs are counted likewise. A percentage is null where the mean size is within the margin. Agreement between methods doesn't show that they're right.", "quantities": [{"quantity": "1000 over the static permittivity normal to the film", "methods_and_checks": [{"for": ["n = 0"], "about": "DFT in VASP at 0 K, in small ordered cells, from structures that the learned potential PET-MAD proposed. Each functional has its own relaxations. A ferroelectric cell's permittivity is that of one frozen domain. So a dopant or strain that makes it more polar can lower it here, and yet raise it at room temperature, by bringing the Curie point nearer. No such permittivity has a check against measurements. Of the checks against measurements that bear on such cells, r²SCAN+rVV10 passed 1 and missed 3, as the members' records say. Undoped rutile TiO₂ is much too soft here. Its permittivity in r²SCAN+rVV10 is about 270 along a and 440 along c, against a measured 90 and 167 at room temperature, and 115 and 251 at 4 K (Samara and Peercy). So it probably turns polar too readily with strain or dopants. In PBEsol even the stress-free crystal distorts, by its vibration at (½, ½, ¼), which the real one doesn't."}, {"for": ["n = 1 in 16 formula units, Ti₁₄Al₂O₃₁", "n = 1 in 8 formula units, Ti₆Al₂O₁₅"], "about": "DFT in VASP at 0 K, in small ordered cells, from structures that the learned potential PET-MAD proposed. Each functional has its own relaxations. A ferroelectric cell's permittivity is that of one frozen domain. So a dopant or strain that makes it more polar can lower it here, and yet raise it at room temperature, by bringing the Curie point nearer. No such permittivity has a check against measurements. Of the checks against measurements that bear on such cells, r²SCAN+rVV10 passed 1 and missed 4, as the members' records say. It missed the check of changes with doping and alloying. A doped cell is one arrangement in one shape of cell, either of which can decide the sign of a change. Undoped rutile TiO₂ is much too soft here. Its permittivity in r²SCAN+rVV10 is about 270 along a and 440 along c, against a measured 90 and 167 at room temperature, and 115 and 251 at 4 K (Samara and Peercy). So it probably turns polar too readily with strain or dopants. In PBEsol even the stress-free crystal distorts, by its vibration at (½, ½, ¼), which the real one doesn't."}], "members": [{"member": "n = 0", "note": "Its own record lists a doubt.", "PBEsol": 1.1, "LDA": 3.0}, {"member": "n = 1 in 16 formula units, Ti₁₄Al₂O₃₁", "note": "By formal charges, its ions' shifts give a polarisation in µC/cm² of 7.6 in r²SCAN+rVV10, 10.4 in PBEsol and 7.9 in the LDA. Its own record lists a doubt.", "PBEsol": 3.6, "LDA": 2.3}, {"member": "n = 1 in 8 formula units, Ti₆Al₂O₁₅", "note": "As the cell repeats, its added Al atoms form endless sheets of sites under 4.7 Å apart. By formal charges, its ions' shifts give a polarisation in µC/cm² of 12.4 in r²SCAN+rVV10, 13.7 in PBEsol and 11.5 in the LDA.", "PBEsol": 12.9, "LDA": 14.9}], "agreement": {"margin": 0.4, "all methods": {"on_each_member's_sign": {"agree": 3, "disagree": 0}, "on_each_pair's_order": {"agree": 2, "disagree": 1}}}}, {"quantity": "1000 over the mean static permittivity", "methods_and_checks": [{"for": ["n = 0"], "about": "DFT in VASP at 0 K, in small ordered cells, from structures that the learned potential PET-MAD proposed. Each functional has its own relaxations. A ferroelectric cell's permittivity is that of one frozen domain. So a dopant or strain that makes it more polar can lower it here, and yet raise it at room temperature, by bringing the Curie point nearer. No such permittivity has a check against measurements. Of the checks against measurements that bear on such cells, r²SCAN+rVV10 passed 1 and missed 3, as the members' records say. Undoped rutile TiO₂ is much too soft here. Its permittivity in r²SCAN+rVV10 is about 270 along a and 440 along c, against a measured 90 and 167 at room temperature, and 115 and 251 at 4 K (Samara and Peercy). So it probably turns polar too readily with strain or dopants. In PBEsol even the stress-free crystal distorts, by its vibration at (½, ½, ¼), which the real one doesn't."}, {"for": ["n = 1 in 16 formula units, Ti₁₄Al₂O₃₁", "n = 1 in 8 formula units, Ti₆Al₂O₁₅"], "about": "DFT in VASP at 0 K, in small ordered cells, from structures that the learned potential PET-MAD proposed. Each functional has its own relaxations. A ferroelectric cell's permittivity is that of one frozen domain. So a dopant or strain that makes it more polar can lower it here, and yet raise it at room temperature, by bringing the Curie point nearer. No such permittivity has a check against measurements. Of the checks against measurements that bear on such cells, r²SCAN+rVV10 passed 1 and missed 4, as the members' records say. It missed the check of changes with doping and alloying. A doped cell is one arrangement in one shape of cell, either of which can decide the sign of a change. Undoped rutile TiO₂ is much too soft here. Its permittivity in r²SCAN+rVV10 is about 270 along a and 440 along c, against a measured 90 and 167 at room temperature, and 115 and 251 at 4 K (Samara and Peercy). So it probably turns polar too readily with strain or dopants. In PBEsol even the stress-free crystal distorts, by its vibration at (½, ½, ¼), which the real one doesn't."}], "members": [{"member": "n = 0", "note": "Its own record lists a doubt.", "PBEsol": 2.0, "LDA": 4.1}, {"member": "n = 1 in 16 formula units, Ti₁₄Al₂O₃₁", "note": "By formal charges, its ions' shifts give a polarisation in µC/cm² of 7.6 in r²SCAN+rVV10, 10.4 in PBEsol and 7.9 in the LDA. Its own record lists a doubt.", "PBEsol": 5.9, "LDA": 5.0}, {"member": "n = 1 in 8 formula units, Ti₆Al₂O₁₅", "note": "As the cell repeats, its added Al atoms form endless sheets of sites under 4.7 Å apart. By formal charges, its ions' shifts give a polarisation in µC/cm² of 12.4 in r²SCAN+rVV10, 13.7 in PBEsol and 11.5 in the LDA.", "PBEsol": 22.1, "LDA": 23.1}], "agreement": {"margin": 0.4, "all methods": {"on_each_member's_sign": {"agree": 3, "disagree": 0}, "on_each_pair's_order": {"agree": 2, "disagree": 0, "too_close_to_tell": 1}}}}, {"quantity": "the permittivity between fields of ±1 MV/cm normal to the film", "methods_and_checks": [{"for": ["n = 0"], "about": "DFT in VASP at 0 K, in small ordered cells, from structures that the learned potential PET-MAD proposed. Each functional has its own relaxations. Of the checks against measurements that bear on such cells, r²SCAN+rVV10 passed none and missed 1, as the members' records say."}, {"for": ["n = 1 in 16 formula units, Ti₁₄Al₂O₃₁", "n = 1 in 8 formula units, Ti₆Al₂O₁₅"], "about": "DFT in VASP at 0 K, in small ordered cells, from structures that the learned potential PET-MAD proposed. Each functional has its own relaxations. Of the checks against measurements that bear on such cells, r²SCAN+rVV10 passed none and missed 1, as the members' records say. A doped cell is one arrangement in one shape of cell, either of which can decide the sign of a change."}], "members": [{"member": "n = 0", "note": "Its own record lists a doubt.", "PBEsol": 415.0, "LDA": 272.0}, {"member": "n = 1 in 16 formula units, Ti₁₄Al₂O₃₁", "note": "The field switches it in PBEsol. Its own record lists a doubt.", "PBEsol": 271.0, "LDA": 206.0}, {"member": "n = 1 in 8 formula units, Ti₆Al₂O₁₅", "note": "As the cell repeats, its added Al atoms form endless sheets of sites under 4.7 Å apart.", "PBEsol": 75.8, "LDA": 66.1}], "agreement": {"margin": 8.2, "all methods": {"on_each_member's_sign": {"agree": 3, "disagree": 0}, "on_each_pair's_order": {"agree": 3, "disagree": 0}}}}, {"quantity": "the gap, in eV", "methods_and_checks": [{"for": ["n = 0"], "about": "DFT in VASP at 0 K, in small ordered cells, from structures that the learned potential PET-MAD proposed. Each functional has its own relaxations, but for the hybrids and any G₀W₀, which are on the r²SCAN+rVV10 structures. Of the checks against measurements that bear on such cells, HSE06 passed 1 and missed none, as the members' records say."}, {"for": ["n = 1 in 16 formula units, Ti₁₄Al₂O₃₁", "n = 1 in 8 formula units, Ti₆Al₂O₁₅"], "about": "DFT in VASP at 0 K, in small ordered cells, from structures that the learned potential PET-MAD proposed. Each functional has its own relaxations, but for the hybrids and any G₀W₀, which are on the r²SCAN+rVV10 structures. Of the checks against measurements that bear on such cells, HSE06 passed 1 and missed none, as the members' records say. A doped cell is one arrangement in one shape of cell, either of which can decide the sign of a change."}], "members": [{"member": "n = 0", "note": "Its own record lists a doubt.", "PBEsol": 1.87, "LDA": 1.84, "HSE06": 3.4, "dielectric-dependent hybrid": 3.0}, {"member": "n = 1 in 16 formula units, Ti₁₄Al₂O₃₁", "note": "Its own record lists a doubt.", "PBEsol": 2.01, "LDA": 1.93, "HSE06": 3.51, "dielectric-dependent hybrid": 3.3}, {"member": "n = 1 in 8 formula units, Ti₆Al₂O₁₅", "note": "As the cell repeats, its added Al atoms form endless sheets of sites under 4.7 Å apart.", "PBEsol": 2.17, "LDA": 2.14, "HSE06": 3.8, "dielectric-dependent hybrid": 3.78}], "agreement": {"margin": 0.02, "all methods": {"on_each_member's_sign": {"agree": 3, "disagree": 0}, "on_each_pair's_order": {"agree": 3, "disagree": 0}}}}]}